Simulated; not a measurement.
{"material": "amorphous La₀.₆Be₀.₄O₁.₃ on GaSb", "family": "amorphous insulators on silicon, germanium and other cubic channels", "design": {"channel": "GaSb", "host": "La", "guest": "Be", "share": 0.4, "nitrogen": 0}, "what": "one cell of amorphous La₀.₆Be₀.₄O₁.₃", "formula": "Be19La28O61", "method": "Quenched from the melt with the learned potential PET-MAD, which also gave the vibrations, and relaxed with its cell in r²SCAN (our DFT code). The gap with vibrations is from one snapshot, so its difference from the gap at rest is noisy. A gap is at Γ. It passes over one filled level for every 20 anions, and up to as many empty ones that are spread over fewer than ten atoms. The optical permittivity is from r²SCAN in VASP.", "check_against_measurements": {"summary": "This method failed its check, against internal photoemission from one group on 12 channels and photoemission from seven groups on silicon. Between channels, a change in the insulator's conduction edge over the channel's valence edge was 0.68 eV off (root mean square), where 0.5 was allowed and predicting no change gives 0.70. A change of insulator was 0.69 eV off for electrons, against 0.64, and 0.87 for holes, against 0.92. Without silica, both were about twice as far off as predicting no change. Against internal photoemission, the conduction edges of insulators other than silica lay 0.5 eV too low on silicon, on average, and 0.5 eV too high on germanium. Barriers for holes were 0.7 eV too high on average, and Al₂O₃'s and HfO₂'s on silicon 0.9 to 2.3 eV too high. Nine of the alloy channels weren't compared, SiGe among them. The channel's gap, which the barrier for electrons subtracts, is unchecked, as are the density, the permittivity and the bonds.", "properties": {}}, "caveats": ["By our own rule, a cell is partly crystallised if its cations' strongest Bragg peak is over half a perfect crystal's. Glassy ones have 0.15 to 0.4 of it, and some lie between.", "The hybrid's gaps of these glasses can miss those of real films by about 2 eV either way. Silica's is 9.9 eV against a measured 8.9 (Afanas'ev and Stesmans, 2000)."], "quench_ps": 14.4, "partly_crystallised": false, "density_g_cm3": 5.556, "optical_permittivity_zz": 3.917, "gap_ev": {"r2scan": 4.108, "hse06": 5.156, "dielectric_dependent_pbe0": 5.951, "dielectric_dependent_pbe0_with_vibrations": 5.566}, "cations": {"Be": {"anions_around": 3.579, "median_bond_angstrom": 1.608}, "La": {"anions_around": 6.893, "median_bond_angstrom": 2.473}}, "largest_force_left_ev_angstrom": 0.201, "structure_from_learned_potential": {"lattice_angstrom": [[11.514, 0.0, 0.0], [0.0, 11.514, 0.0], [0.0, 0.0, 11.514]], "sites_fractional": [["La", 0.9264, 0.4815, 0.147], ["Be", 0.9986, 0.8727, 0.1535], ["La", 0.5181, 0.2601, 0.5354], ["O", 0.2657, 0.6897, 0.2055], ["Be", 0.8925, 0.7632, 0.2706], ["O", 0.4674, 0.7037, 0.1035], ["Be", 0.2376, 0.8804, 0.8399], ["La", 0.4528, 0.163, 0.1605], ["O", 0.9587, 0.8754, 0.6254], ["O", 0.7174, 0.2512, 0.5053], ["O", 0.9039, 0.8289, 0.3968], ["La", 0.3782, 0.2113, 0.8334], ["O", 0.9052, 0.6031, 0.6134], ["O", 0.3713, 0.0757, 0.9897], ["O", 0.1765, 0.2781, 0.8401], ["O", 0.5661, 0.4508, 0.5792], ["La", 0.2468, 0.151, 0.5002], ["La", 0.4273, 0.8929, 0.6075], ["Be", 0.4192, 0.4001, 0.3082], ["La", 0.9123, 0.5575, 0.8339], ["Be", 0.9663, 0.2498, 0.035], ["Be", 0.611, 0.7947, 0.753], ["O", 0.741, 0.7804, 0.7929], ["O", 0.1236, 0.561, 0.5492], ["La", 0.9445, 0.9103, 0.8309], ["O", 0.1279, 0.9245, 0.4006], ["O", 0.433, 0.5366, 0.2762], ["Be", 0.0079, 0.5209, 0.5981], ["La", 0.6808, 0.0521, 0.7461], ["O", 0.0394, 0.7682, 0.2416], ["O", 0.4886, 0.9634, 0.1933], ["O", 0.5212, 0.3111, 0.3179], ["O", 0.1462, 0.9792, 0.8189], ["O", 0.2907, 0.7456, 0.4689], ["O", 0.7833, 0.0739, 0.3236], ["La", 0.4908, 0.6241, 0.4851], ["O", 0.7246, 0.4353, 0.1421], ["La", 0.1577, 0.0429, 0.0326], ["O", 0.5614, 0.2132, 0.7449], ["La", 0.614, 0.9754, 0.3703], ["La", 0.1212, 0.7571, 0.6194], ["O", 0.0351, 0.8744, 0.0195], ["O", 0.3086, 0.0501, 0.6744], ["O", 0.9568, 0.1243, 0.9649], ["O", 0.0294, 0.7267, 0.8072], ["La", 0.6805, 0.337, 0.9792], ["La", 0.8286, 0.0491, 0.1164], ["O", 0.4695, 0.3033, 0.0159], ["O", 0.9091, 0.3556, 0.9539], ["O", 0.0825, 0.4696, 0.2609], ["O", 0.2687, 0.8564, 0.9676], ["Be", 0.7979, 0.5664, 0.3634], ["La", 0.9862, 0.2327, 0.78], ["O", 0.028, 0.0012, 0.2009], ["O", 0.24, 0.077, 0.2489], ["O", 0.0647, 0.1426, 0.3919], ["O", 0.7518, 0.9548, 0.9336], ["O", 0.9157, 0.2586, 0.1659], ["O", 0.1378, 0.472, 0.9674], ["O", 0.7392, 0.4607, 0.7848], ["La", 0.121, 0.275, 0.2541], ["Be", 0.8339, 0.7404, 0.0721], ["La", 0.4667, 0.8834, 0.9931], ["O", 0.5807, 0.725, 0.6441], ["Be", 0.4348, 0.4315, 0.9877], ["La", 0.7697, 0.4321, 0.5731], ["Be", 0.3395, 0.6827, 0.7826], ["O", 0.1154, 0.2564, 0.0555], ["O", 0.9204, 0.6475, 0.0239], ["O", 0.8683, 0.0878, 0.7095], ["O", 0.4537, 0.693, 0.8715], ["O", 0.2876, 0.81, 0.7377], ["O", 0.5401, 0.9057, 0.785], ["Be", 0.1804, 0.0487, 0.7108], ["La", 0.7417, 0.278, 0.2955], ["Be", 0.1453, 0.3409, 0.9571], ["La", 0.137, 0.6985, 0.0166], ["O", 0.8247, 0.6422, 0.2553], ["O", 0.6967, 0.9577, 0.5614], ["O", 0.5536, 0.5146, 0.9838], ["La", 0.2308, 0.4499, 0.7011], ["O", 0.3294, 0.2944, 0.6201], ["O", 0.0964, 0.1178, 0.6344], ["O", 0.2956, 0.3609, 0.3486], ["O", 0.7067, 0.7397, 0.0234], ["O", 0.0025, 0.4153, 0.6804], ["Be", 0.0327, 0.843, 0.3537], ["Be", 0.4557, 0.6231, 0.9892], ["Be", 0.2672, 0.5128, 0.9325], ["La", 0.6295, 0.6088, 0.1691], ["O", 0.3694, 0.4275, 0.8604], ["O", 0.2398, 0.6165, 0.8476], ["O", 0.3489, 0.5367, 0.044], ["O", 0.8429, 0.4424, 0.3743], ["O", 0.6614, 0.1804, 0.1139], ["O", 0.7031, 0.6089, 0.4469], ["Be", 0.3712, 0.6149, 0.1624], ["Be", 0.111, 0.0327, 0.3071], ["O", 0.3739, 0.5984, 0.6655], ["O", 0.5076, 0.812, 0.4085], ["Be", 0.7253, 0.824, 0.9213], ["La", 0.7865, 0.7644, 0.5663], ["La", 0.2135, 0.5658, 0.3592], ["La", 0.5446, 0.5359, 0.7691], ["La", 0.9209, 0.0397, 0.5055], ["La", 0.3228, 0.8629, 0.3037], ["O", 0.4439, 0.0584, 0.4651], ["O", 0.8575, 0.8427, 0.1586]]}, "structure_after_r2scan": {"lattice_angstrom": [[11.186, 0.213, 0.497], [0.213, 11.679, -0.277], [0.497, -0.277, 11.555]], "sites_fractional": [["La", 0.9231, 0.4931, 0.1389], ["Be", 0.9648, 0.8717, 0.1475], ["La", 0.5437, 0.2296, 0.5552], ["O", 0.2624, 0.7083, 0.1993], ["Be", 0.8572, 0.7601, 0.258], ["O", 0.4701, 0.7034, 0.0781], ["Be", 0.2521, 0.8821, 0.8508], ["La", 0.4443, 0.1651, 0.18], ["O", 0.9528, 0.8824, 0.6151], ["O", 0.7604, 0.2399, 0.5039], ["O", 0.863, 0.8438, 0.3808], ["La", 0.3565, 0.2249, 0.8779], ["O", 0.9281, 0.6153, 0.5995], ["O", 0.3733, 0.081, 0.0076], ["O", 0.1615, 0.309, 0.8262], ["O", 0.5853, 0.4231, 0.582], ["La", 0.2489, 0.1552, 0.4943], ["La", 0.4396, 0.9116, 0.6163], ["Be", 0.4195, 0.363, 0.3505], ["La", 0.8842, 0.6005, 0.8158], ["Be", 0.979, 0.241, 0.0287], ["Be", 0.5955, 0.7614, 0.7599], ["O", 0.7509, 0.7527, 0.7726], ["O", 0.1593, 0.5686, 0.5282], ["La", 0.9598, 0.9455, 0.8127], ["O", 0.1113, 0.9028, 0.3863], ["O", 0.4464, 0.4937, 0.3412], ["Be", 0.0355, 0.5299, 0.5755], ["La", 0.6647, 0.0638, 0.7674], ["O", 0.0016, 0.7625, 0.2164], ["O", 0.5038, 0.9656, 0.1928], ["O", 0.5207, 0.2689, 0.3559], ["O", 0.1731, 0.9879, 0.8245], ["O", 0.3218, 0.7857, 0.5025], ["O", 0.7557, 0.0734, 0.312], ["La", 0.4935, 0.614, 0.51], ["O", 0.7171, 0.4312, 0.1522], ["La", 0.1495, 0.0368, 0.0475], ["O", 0.5546, 0.2448, 0.7789], ["La", 0.6327, 0.9276, 0.3384], ["La", 0.1339, 0.7634, 0.6057], ["O", 0.9982, 0.8925, 0.0159], ["O", 0.3435, 0.088, 0.6959], ["O", 0.9583, 0.1272, 0.9501], ["O", 0.0514, 0.7321, 0.8004], ["La", 0.6831, 0.334, 0.9888], ["La", 0.8191, 0.0477, 0.0985], ["O", 0.4718, 0.312, 0.042], ["O", 0.9477, 0.3564, 0.959], ["O", 0.0803, 0.4602, 0.2501], ["O", 0.2575, 0.8681, 0.9829], ["Be", 0.7888, 0.5615, 0.3625], ["La", 0.976, 0.2577, 0.7656], ["O", 0.0039, 0.984, 0.2192], ["O", 0.2261, 0.0618, 0.2459], ["O", 0.0531, 0.1359, 0.4024], ["O", 0.7651, 0.9542, 0.9138], ["O", 0.9142, 0.244, 0.1581], ["O", 0.1295, 0.4943, 0.9807], ["O", 0.7636, 0.4416, 0.7786], ["La", 0.1009, 0.2675, 0.2539], ["Be", 0.7903, 0.7508, 0.0546], ["La", 0.4638, 0.8895, 0.0065], ["O", 0.5778, 0.7548, 0.6263], ["Be", 0.4365, 0.4391, 0.0176], ["La", 0.798, 0.4277, 0.5611], ["Be", 0.3713, 0.6801, 0.804], ["O", 0.1291, 0.255, 0.0435], ["O", 0.8875, 0.6537, 0.015], ["O", 0.8526, 0.1054, 0.7117], ["O", 0.5186, 0.6798, 0.8416], ["O", 0.3211, 0.8044, 0.759], ["O", 0.5745, 0.8913, 0.8216], ["Be", 0.2087, 0.0686, 0.7267], ["La", 0.7366, 0.2762, 0.2927], ["Be", 0.1041, 0.3637, 0.9524], ["La", 0.1099, 0.7117, 0.0007], ["O", 0.7943, 0.6408, 0.2599], ["O", 0.6541, 0.9985, 0.5709], ["O", 0.5666, 0.5143, 0.9878], ["La", 0.2343, 0.4489, 0.6968], ["O", 0.3395, 0.3115, 0.5834], ["O", 0.1139, 0.1177, 0.6535], ["O", 0.2938, 0.3193, 0.3213], ["O", 0.6736, 0.7506, 0.9895], ["O", 0.0208, 0.4181, 0.6419], ["Be", 0.004, 0.8519, 0.3266], ["Be", 0.5601, 0.6564, 0.9675], ["Be", 0.2712, 0.5158, 0.9659], ["La", 0.5829, 0.5956, 0.2046], ["O", 0.365, 0.4255, 0.8897], ["O", 0.2924, 0.6383, 0.9163], ["O", 0.3388, 0.5162, 0.0951], ["O", 0.8459, 0.44, 0.3543], ["O", 0.6604, 0.1813, 0.1077], ["O", 0.712, 0.597, 0.4736], ["Be", 0.3478, 0.6497, 0.1001], ["Be", 0.1002, 0.0215, 0.3139], ["O", 0.3837, 0.5831, 0.6922], ["O", 0.5301, 0.7489, 0.3419], ["Be", 0.7037, 0.838, 0.8828], ["La", 0.7903, 0.7662, 0.5633], ["La", 0.2359, 0.5437, 0.3087], ["La", 0.5438, 0.4741, 0.7769], ["La", 0.8809, 0.0555, 0.4957], ["La", 0.3266, 0.8669, 0.3182], ["O", 0.4132, 0.0196, 0.4446], ["O", 0.8051, 0.842, 0.1585]]}, "run_times": ["r²SCAN and HSE06 on the channel's crystal in our DFT code (8 atoms): 64 s on 16 vCPUs (AMD EPYC).", "melt, quench and vibrations of the glass with PET-MAD, 6 runs (108 atoms): 2,262 to 2,686 s each on 4 vCPUs (AMD EPYC).", "r²SCAN relaxation of the glass in our DFT code, 6 runs (108 atoms): 210 to 685 s each on 16 vCPUs (AMD EPYC, Intel Xeon).", "levels of the glass in our DFT code, once with HSE06 and twice with dielectric-dependent PBE0, 6 runs (108 atoms): 259 to 440 s each on 16 vCPUs (AMD EPYC, Intel Xeon).", "melt and quench of the insulator on the channel with PET-MAD, 10 runs (261 atoms): 634 to 1,539 s each on 16 vCPUs (AMD EPYC, Intel Xeon).", "r²SCAN relaxation of the stack in our DFT code, 10 runs (261 atoms): 400 to 1,445 s each on 16 vCPUs (AMD EPYC, Intel Xeon)."]}